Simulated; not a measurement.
{"formula": "SrPt2Sb2", "space_group": "C2/m", "property": "band gap", "method": {"name": "HSE06, without phonons or spin–orbit coupling, but for the values that name the coupling", "program": "dft", "known_error": "In our tests HSE06 closed several narrow gaps, of up to 0.3 eV, and an optical one of 0.75 eV. A zero can also be false where the real crystal has a lower symmetry."}, "caution": "The crystal's structure or ground state is in some doubt; see the notes after the results.", "structure": {"cell": {"a": 6.394, "b": 6.989, "c": 6.137, "beta": 118.74}, "sites": [["Sr", "2a", 0, 0, 0], ["Pt", "4h", 0, 0.2053, 0.5], ["Sb", "4i", 0.3997, 0, 0.7179]], "relaxed_in": "r²SCAN", "starting_structure": "a calculated one from the Alexandria database"}, "values": {"band_gap_eV": 0.0, "band_gap_with_spin_orbit_eV": 0.0}, "measured": ["Measured on SrPt2Sb2 (phase not stated): band gap 0 eV (a metal, no gap)."], "ground_state": {"method": "r²SCAN", "program": "dft", "energy_above_hull_meV_per_atom": 54, "band_gap_eV": 0.0, "band_gap_with_spin_orbit_eV": 0.0, "magnetic_order": "none"}, "notes_on_the_results": {"notes": ["When HSE06 is made self-consistent with spin–orbit coupling, there is still no gap.", "The remaining notes are on the crystal's structure and ground state.", "Another structure of this formula, one built by analogy with a form of SrPd₂Sb₂, in space group P4/nmm, lies 52 meV per atom below the crystal."]}, "run_times": {"this_property": ["HSE06 single point with band energies (5 atoms, 147 k-points, bands at 9 k-points): 32 s on 16 vCPUs (Intel Xeon).", "r²SCAN+SOC single point with band energies (5 atoms, 243 k-points, with a search for the band edges over many further k-points): 17 s on 16 vCPUs (Intel Xeon).", "HSE06+SOC single point with band energies (5 atoms, 147 k-points, bands at 3 k-points): 3.8 min on 16 vCPUs (Intel Xeon).", "Together these used 74 vCPU-minutes."]}}